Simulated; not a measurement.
{"formula": "AuInI4", "space_group": "I-4", "property": "relaxed structure and formation energy", "method": {"name": "r²SCAN+rVV10", "program": "our DFT code", "known_error": "On compounds with a large volume per atom in our tests, it missed measured formation enthalpies by 0.06 eV per atom and volumes by 1.7% on average. Its competing phases and elements may have used any of our builds. Put on one zero, their energies agreed within 0.13 meV per atom in nine of ten, but about one magnetic run in fifty ended in another state."}, "notes": ["The values with spin–orbit coupling rest on a further run, with no atom moved. All the others leave it out. In our tests on six compounds, our DFT code and VASP differed by 0.01 eV per atom on average in the coupling's effect on the formation energy.", "The hull is built from a list of measured and predicted phases of these elements, in the same method. Most of those were relaxed by a learned potential and then loosely by DFT, which in a few left the potential's cell as it was.", "In our tests the cohesive energies of 22 transition metals missed by 0.4 eV per atom on average, and a compound carries its elements' errors in proportion.", "The formation energy is relative to fcc Au, fcc In and solid I₂.", "Our list of phases has no other structure of this formula, so none was compared.", "In our tests on compounds of Rh, Ir, Pd, Pt or Au with oxygen or a halogen, the gap in r²SCAN+rVV10 was typically 30 to 50% narrower than HSE06's, which may itself be too wide.", "With spin–orbit coupling a gap in r²SCAN+rVV10 is usually too narrow, so it needn't be nearer the real one than the gap without."], "structure": {"cell": {"a": 6.203, "c": 12.136}, "sites": [["Au", "2a", 0, 0, 0], ["In", "2c", 0, 0.5, 0.25], ["I", "8g", 0.2762, 0.2574, 0.1236]], "relaxed_in": "r²SCAN+rVV10", "before_relaxation": {"source": "a calculated one, made by putting other elements into a structure from the Materials Project or the Crystallography Open Database and relaxing it with the learned potential PET-OMat", "space_group": "I-4", "cell": {"a": 6.775, "c": 12.162}, "sites": [["Au", "2a", 0, 0, 0], ["In", "2c", 0, 0.5, 0.25], ["I", "8g", 0.2408, 0.2591, 0.1215]]}}, "values": {"formation_energy_eV_per_atom": -0.365, "energy_above_hull_meV_per_atom": 55, "cohesive_energy_eV_per_atom": 2.41, "band_gap_eV": 1.77, "gap_is_direct": true, "least_direct_gap_eV": 1.77, "density_g_per_cm3": 5.83, "volume_Å3_per_atom": 38.91, "magnetic_order": "none", "formation_energy_with_spin_orbit_eV_per_atom": -0.346, "band_gap_with_spin_orbit_eV": 1.52, "least_direct_gap_with_spin_orbit_eV": 1.52, "dimensions_of_bonding": 3, "is_polar": false, "nearest_neighbours_Å": {"In–I": 2.75, "Au–I": 2.78}, "neighbours": {"Au": "4 I at 2.78 Å [AuI₄ tetrahedron, angles 107 to 115°]", "In": "4 I at 2.75 Å [InI₄ tetrahedron]", "I": "1 In at 2.75 Å and 1 Au at 2.78 Å (In–I–Au 103°)"}, "lowest_mixture_of_other_formulas": [{"formula": "InI3", "space_group": "C2/m", "share_of_atoms": 0.667, "formation_energy_eV_per_atom": -0.614, "structure_is_by_analogy": true}, {"formula": "AuI3", "space_group": "P2_1/c", "share_of_atoms": 0.222, "formation_energy_eV_per_atom": -0.049, "structure_is_by_analogy": true}, {"formula": "Au", "share_of_atoms": 0.111}], "energy_above_that_mixture_meV_per_atom": 55}, "notes_on_the_results": {"notes": ["DFT reaches this structure both by itself and after a learned potential has taken the relaxation's first steps. No distortion of lower symmetry was looked for, except any that an order of spins or orbitals brings, so the crystal may be unstable against one.", "Through its 4 I, Au shares corners with 4 In. Through its 4 I, In shares corners with 4 Au.", "No moments survive from a start with parallel spins.", "The band gap is direct, at Γ."]}, "run_times": {"relaxation_and_ground_state": ["Our DFT code, r²SCAN+rVV10 single point, 3 runs (6 atoms): from 10 s (36 k-points, spin-polarised) to 12 s (32 k-points) on 4 vCPUs, summing to 32 s.", "Our DFT code, r²SCAN+rVV10 relaxation, 4 runs (6 atoms): from 12 s (32 k-points, 2 steps) to 24 s (200 k-points, 5 steps) on 4 vCPUs, summing to 69 s.", "Our DFT code, r²SCAN+rVV10 single point with band energies, 2 runs (6 atoms, 36 k-points): 8 s (bands at 3 k-points) and 12 s (bands at 62 k-points) on 4 vCPUs (AMD EPYC).", "Our DFT code, r²SCAN+rVV10+SOC single point with band energies, 2 runs (6 atoms, 32 k-points): 14 s (bands at 9 k-points) and 47 s (with a search for the band edges over many further k-points) on 4 vCPUs (Intel Xeon).", "Together these used 12 vCPU-minutes."]}}